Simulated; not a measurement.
{"material": "amorphous Ge₂₂S₆₃Te₁₅", "family": "selector and phase-change alloys", "design": {"base": "S", "second": "Ge", "second_percent": 22, "third": "Te", "third_percent": 15, "fourth": null, "fourth_percent": 0}, "nominal_atomic_percent": {"Ge": 22.0, "S": 63.0, "Te": 15.0}, "method": "One cell of this glass, which learned potentials quenched from the melt and DFT then relaxed. One cell's values scatter about the glass's. The melts were cooled under a load, which was chosen to bring six trial glasses near their measured densities. So fast a quench leaves more disorder than a real glass has, and the composition may really crystallise or unmix. The cells were relaxed in r²SCAN+rVV10 at one k-point, without spin, first by VASP and then more tightly by our DFT code, which moved this cell's atoms by up to 1.34 Å. The density, the neighbours, the spectrum and HSE06's levels are our DFT code's, of the cells as it left them. The moduli, the formation energy and any dielectric constant are VASP's, of the cells as VASP had left them. A cell counts as relaxed if no force is over 0.15 eV/Å. A learned potential proposes how the ions follow a strain or a field, and directions in which it slides are pinned. That can leave one cell's modulus a fifth too high. The moduli are Voigt's averages, an upper bound. Neighbours are counted within 0.4 Å of the sum of their covalent radii but not across four-membered rings, and their means are over the atoms. The mean bond length averages each kind of bond's median. The formation energy is from the elements' crystals and molecules, whose runs had their own cutoff and k-meshes, with no correction. The electrons' responses are plain r²SCAN's. The spectrum is our DFT code's, of independent electrons on a 2×2×2 mesh, with the empty bands raised by HSE06's shift. Tauc's line is fitted where α is 100,000 to 400,000 per cm. The index is at 1550 nm, from that spectrum alone. The index leaves out the defects' absorption, below the Tauc gap or under 0.25 eV in r²SCAN. From that cut up to the foot of the range of Tauc's fit, or to 0.2 eV above the cut if that is higher, ε₂ is capped by a curve of Tauc's form, (1 − cut/E)², which is scaled to meet the spectrum there, so that ε₂ falls to zero with no step. That shape is a choice. The cut, and the share of ε₂ that the cap keeps, are the whole glass's. A nearly gapless cell's index can be a fifth from the others'.", "check_against_measurements": {"summary": "Against measurements on chalcogenide films and glasses, this method's mean error, and its root-mean-square error in a change, were: density 3% low and 4% (32 cases, and 1 with no value); Young's modulus 14% low and 20% (32 cases); index 7% high and 11% (18 cases); dielectric constant κ 4% high and 24% (8 cases, and 2 with no value); Tauc gap 22% low and 29% (27 cases). Over amorphous materials of all sorts, they were 1% high and 2% for 50 bond lengths, and 1% high and 13% for 53 coordination numbers. Between like materials the Tauc gap did no better than predicting no change. There were too few cases to judge dielectric constant κ. No formation energy or thermal conductivity was compared. The check didn't have the cap on the spectrum, or our DFT code's relaxation, spectra and levels, so the errors with those are untested.", "properties": {"density": {"bar": "met", "least_change_taken_as_resolved": "10%"}, "Young's modulus": {"bar": "missed, with an error in a change of 20%, against a bar of 13% and 44% for predicting no change", "least_change_taken_as_resolved": "22%"}, "refractive index": {"bar": "missed, with an error in a change of 11%, against a bar of 3.5% and 22% for predicting no change", "least_change_taken_as_resolved": "13%"}, "mean bond length": {"bar": "missed, with an error in a change of 2.7% among films, against a bar of 2% and 22% for predicting no change", "least_change_taken_as_resolved": "4%"}, "mean coordination number": {"bar": "missed, with an error in a change of 13% (15% among films), against a bar of 10% and 69% for predicting no change", "least_change_taken_as_resolved": "17%"}}, "failed": {"Tauc gap, between like materials": "an error in a change of 29%, against a bar of 9% and 24% for predicting no change"}}, "atoms_in_the_cell": {"Ge": 22, "S": 63, "Te": 15}, "density_g_per_cm3": 3.231, "youngs_modulus_gpa": null, "mean_coordination": 2.46, "mean_bond_length_angstrom": 2.28, "formation_energy_ev_per_atom": -0.158, "refractive_index": 2.375, "tauc_gap_ev": 1.448, "bulk_modulus_gpa": null, "shear_modulus_gpa": null, "hse06_gap_between_levels_at_gamma_ev": 1.363, "failures": ["It gave no response to a field. As VASP had left it, its gap in r²SCAN is under 0.25 eV, which is too narrow for a finite field."], "structure_from_the_learned_potential": {"cubic_cell_side_angstrom": 14.138, "positions_angstrom": {"Ge": [[6.796, 9.108, 8.183], [11.386, 1.645, 6.792], [1.454, 12.352, 7.916], [7.953, 5.862, 9.216], [3.824, 8.535, 13.848], [2.475, 5.494, 8.03], [2.545, 11.591, 12.49], [13.337, 11.075, 3.908], [11.57, 13.997, 11.71], [8.294, 4.466, 2.061], [11.707, 12.383, 1.018], [10.006, 11.09, 12.477], [2.323, 0.539, 14.132], [9.789, 4.115, 6.865], [12.425, 13.011, 6.741], [0.899, 14.117, 10.835], [4.338, 11.283, 9.471], [8.727, 6.416, 4.288], [8.173, 13.875, 11.651], [9.996, 8.788, 9.718], [6.471, 14.009, 8.789], [5.152, 5.728, 1.015]], "S": [[6.331, 0.923, 12.06], [13.094, 7.489, 9.073], [6.722, 4.213, 0.492], [6.194, 13.124, 4.36], [9.883, 2.474, 5.342], [9.435, 2.572, 1.628], [10.071, 6.587, 9.315], [8.496, 12.49, 13.354], [8.928, 9.321, 11.641], [1.988, 0.137, 8.887], [12.235, 9.161, 9.893], [6.586, 6.919, 7.842], [4.275, 6.422, 13.215], [2.797, 8.434, 1.714], [10.059, 6.169, 6.062], [6.21, 7.395, 2.042], [8.083, 8.546, 4.488], [11.96, 8.013, 4.438], [4.224, 1.029, 2.558], [10.07, 13.193, 2.337], [5.694, 10.062, 6.502], [4.242, 12.443, 11.361], [13.281, 0.798, 5.982], [12.243, 14.106, 13.823], [13.049, 0.934, 10.461], [7.346, 4.665, 4.105], [10.62, 13.898, 7.742], [0.7, 3.914, 5.726], [9.83, 1.182, 11.334], [3.556, 1.427, 5.809], [2.842, 6.718, 6.18], [7.313, 5.702, 11.347], [2.152, 1.351, 12.059], [7.818, 12.632, 9.867], [2.369, 9.362, 12.357], [1.27, 10.897, 4.871], [13.481, 11.792, 8.25], [11.629, 11.586, 5.247], [8.011, 3.876, 8.195], [2.365, 6.712, 9.896], [5.706, 9.615, 10.048], [5.599, 9.891, 13.74], [4.934, 12.711, 7.871], [2.416, 10.481, 8.678], [2.784, 12.482, 0.367], [0.558, 4.351, 7.72], [7.358, 0.855, 6.995], [11.195, 11.983, 10.84], [5.986, 1.615, 10.147], [12.142, 5.836, 0.232], [11.56, 3.449, 8.076], [8.952, 9.808, 8.039], [9.134, 11.48, 3.031], [9.665, 6.227, 2.257], [4.199, 4.111, 8.352], [13.656, 12.329, 2.107], [11.257, 10.41, 0.046], [0.762, 1.229, 1.332], [3.807, 5.136, 2.662], [0.542, 12.089, 11.636], [12.707, 9.176, 2.944], [4.154, 1.693, 0.646], [1.756, 12.713, 5.696]], "Te": [[7.434, 8.461, 0.32], [9.196, 4.377, 12.07], [5.682, 8.406, 4.786], [13.083, 3.568, 0.229], [1.729, 4.5, 1.521], [0.648, 7.665, 5.836], [11.651, 2.855, 2.519], [4.743, 3.477, 6.116], [0.138, 6.153, 10.745], [2.169, 1.705, 3.772], [8.23, 13.147, 5.736], [0.864, 7.202, 1.016], [6.811, 11.673, 2.514], [11.264, 6.237, 12.155], [13.373, 5.675, 4.629]]}}, "structure_relaxed_by_dft": {"cubic_cell_side_angstrom": 14.166, "positions_angstrom": {"Ge": [[6.684, 9.092, 8.215], [11.274, 1.545, 6.886], [1.48, 12.404, 7.869], [7.949, 5.879, 9.292], [4.003, 8.616, 13.806], [2.198, 5.297, 7.925], [2.58, 11.639, 12.495], [13.243, 11.054, 3.965], [11.61, 14.057, 11.753], [8.349, 4.448, 2.158], [11.725, 12.472, 1.012], [10.008, 11.158, 12.516], [2.319, 0.551, 0.023], [9.736, 4.042, 6.937], [12.404, 13.0, 6.806], [0.909, 14.108, 10.842], [4.331, 11.327, 9.495], [8.834, 6.385, 4.377], [8.178, 13.936, 11.687], [9.919, 8.827, 9.683], [6.464, 14.027, 8.799], [5.329, 5.817, 1.028]], "S": [[6.34, 0.959, 12.09], [13.001, 7.804, 8.708], [6.804, 4.198, 0.554], [6.243, 13.306, 4.358], [9.802, 2.393, 5.421], [9.526, 2.578, 1.733], [10.065, 6.627, 9.347], [8.518, 12.557, 13.408], [8.947, 9.383, 11.664], [1.992, 0.147, 8.884], [12.111, 9.363, 9.702], [6.535, 6.89, 7.925], [4.384, 6.461, 13.261], [3.016, 8.621, 1.663], [10.267, 6.011, 6.069], [6.401, 7.499, 1.968], [8.193, 8.518, 4.534], [12.234, 7.867, 4.666], [4.123, 1.031, 2.646], [10.13, 13.278, 2.36], [5.658, 9.987, 6.462], [4.264, 12.522, 11.37], [13.194, 0.778, 6.032], [12.396, 14.147, 13.828], [13.089, 0.908, 10.453], [7.365, 4.703, 4.189], [10.588, 13.8, 7.84], [14.051, 4.288, 5.606], [9.858, 1.209, 11.397], [3.26, 1.207, 5.909], [3.259, 5.61, 5.981], [7.369, 5.702, 11.44], [2.169, 1.297, 12.086], [7.807, 12.669, 9.919], [2.483, 9.402, 12.346], [1.101, 10.792, 4.94], [13.552, 11.818, 8.261], [11.558, 11.603, 5.3], [7.936, 3.893, 8.259], [2.317, 7.025, 9.344], [5.633, 9.613, 10.097], [5.801, 9.937, 13.702], [4.982, 12.668, 7.853], [2.417, 10.536, 8.684], [2.742, 12.508, 0.364], [14.131, 5.027, 7.509], [7.443, 0.809, 7.038], [11.203, 12.047, 10.887], [5.909, 1.59, 10.15], [12.293, 6.036, 0.232], [11.402, 3.291, 8.243], [8.823, 9.823, 8.041], [9.117, 11.56, 2.995], [9.739, 6.19, 2.326], [3.135, 3.536, 8.894], [13.651, 12.267, 2.153], [11.276, 10.493, 0.056], [0.722, 1.245, 1.346], [4.033, 5.275, 2.754], [0.571, 12.06, 11.607], [12.535, 9.121, 3.081], [4.125, 1.719, 0.736], [1.75, 12.644, 5.62]], "Te": [[7.594, 8.402, 0.112], [9.317, 4.44, 12.095], [5.784, 8.307, 4.77], [13.204, 3.744, 0.452], [1.887, 4.699, 1.763], [1.953, 7.504, 5.268], [11.697, 2.984, 2.666], [4.582, 2.773, 7.116], [0.162, 6.574, 10.356], [2.026, 1.744, 3.73], [8.262, 13.113, 5.747], [1.075, 7.397, 0.959], [6.775, 11.745, 2.581], [11.366, 6.289, 12.171], [14.077, 6.135, 3.911]]}}, "structure_as_vasp_had_left_it": {"cubic_cell_side_angstrom": 14.139, "positions_angstrom": {"Ge": [[6.734, 9.127, 8.115], [11.329, 1.551, 6.845], [1.518, 12.384, 7.862], [7.863, 5.902, 9.176], [3.93, 8.534, 13.813], [2.389, 5.487, 7.943], [2.605, 11.574, 12.477], [13.293, 11.031, 3.925], [11.645, 14.051, 11.713], [8.211, 4.373, 2.165], [11.771, 12.469, 1.018], [10.024, 11.161, 12.503], [2.398, 0.494, 0.062], [9.77, 4.068, 6.876], [12.413, 12.934, 6.791], [0.973, 14.087, 10.831], [4.384, 11.299, 9.474], [8.762, 6.386, 4.323], [8.224, 13.962, 11.68], [9.912, 8.824, 9.7], [6.539, 14.021, 8.775], [5.136, 5.716, 1.071]], "S": [[6.357, 1.003, 12.034], [12.988, 7.647, 8.853], [6.605, 4.077, 0.629], [6.311, 13.315, 4.34], [9.843, 2.395, 5.381], [9.319, 2.465, 1.715], [9.993, 6.617, 9.317], [8.56, 12.589, 13.411], [8.916, 9.4, 11.67], [2.065, 0.157, 8.877], [12.139, 9.249, 9.792], [6.558, 6.939, 7.718], [4.24, 6.369, 13.261], [2.929, 8.586, 1.7], [10.208, 6.076, 6.021], [6.274, 7.38, 1.99], [8.14, 8.537, 4.411], [12.018, 7.98, 4.491], [4.199, 1.195, 2.719], [10.177, 13.245, 2.402], [5.734, 10.099, 6.385], [4.319, 12.452, 11.382], [13.233, 0.722, 6.001], [12.45, 14.127, 13.785], [13.136, 0.93, 10.419], [7.298, 4.685, 4.22], [10.618, 13.794, 7.827], [0.52, 3.763, 5.759], [9.905, 1.265, 11.383], [3.367, 1.324, 5.907], [2.876, 6.529, 6.023], [7.166, 5.795, 11.298], [2.238, 1.277, 12.106], [7.853, 12.661, 9.927], [2.444, 9.345, 12.333], [1.221, 10.795, 4.894], [13.569, 11.769, 8.269], [11.6, 11.489, 5.313], [7.942, 3.903, 8.163], [2.236, 6.865, 9.711], [5.687, 9.566, 10.026], [5.763, 9.817, 13.672], [5.021, 12.682, 7.852], [2.468, 10.508, 8.659], [2.764, 12.42, 0.39], [0.398, 4.41, 7.698], [7.517, 0.806, 6.999], [11.219, 12.035, 10.856], [6.059, 1.661, 10.104], [12.123, 5.976, 0.15], [11.473, 3.344, 8.159], [8.887, 9.846, 8.019], [9.141, 11.532, 2.959], [9.641, 6.097, 2.267], [3.964, 4.038, 8.557], [13.695, 12.347, 2.177], [11.301, 10.489, 0.064], [0.831, 1.299, 1.358], [3.761, 5.195, 2.753], [0.607, 12.035, 11.581], [12.535, 9.171, 2.942], [4.211, 1.668, 0.752], [1.767, 12.652, 5.606]], "Te": [[7.523, 8.258, 0.162], [9.013, 4.465, 12.09], [5.74, 8.395, 4.715], [12.944, 3.689, 0.274], [1.635, 4.733, 1.67], [0.681, 7.537, 5.674], [11.55, 2.828, 2.513], [4.84, 3.065, 6.544], [0.025, 6.283, 10.51], [2.021, 1.762, 3.752], [8.339, 13.083, 5.722], [0.937, 7.444, 1.057], [6.8, 11.771, 2.539], [11.163, 6.225, 12.065], [13.51, 5.556, 4.401]]}}, "notes_on_the_results": {"why_null": "Values of youngs_modulus_gpa, bulk_modulus_gpa and shear_modulus_gpa that aren't known to be sound are left out."}, "run_times": ["melt and quench on a learned NEP in LAMMPS, and an anneal on PET-MAD-S 1.6, 6 runs (100 atoms): 906 to 940 s each on 4 vCPUs (AMD EPYC).", "r²SCAN+rVV10 relaxation in our DFT code, 6 runs (100 atoms): 67 to 220 s each on 8 vCPUs (AMD EPYC).", "r²SCAN optical spectrum and HSE06 levels in our DFT code, 6 runs (100 atoms): 71 to 208 s each on 16 vCPUs (AMD EPYC, Intel Xeon)."]}